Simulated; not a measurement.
{"formula": "La6Sn2Ge", "space_group": "Amm2", "property": "plasma frequency and Fermi velocity", "method": {"name": "r²SCAN", "program": "The DFT code and BoltzTraP2 26.3.1", "known_error": "In our tests on 28 metals, its plasma frequencies missed the measured ones by 13% in the median and were mostly too high, most of all in the magnets Fe and FeSn, at 1.7 and 2.6 times the measured."}, "notes": ["BoltzTraP2 interpolated the bands from 840 irreducible k-points. The sums over the Fermi surface are at 300 K, without spin–orbit coupling. The plasma frequency is Drude's, unscreened. All electrons are taken to have one mean free path λ, which isn't calculated. Correlations that make electrons heavier are left out.", "These are the figures of the magnetic order that is given, and can change much with that order."], "caution": "The crystal's structure or ground state is in some doubt; see the notes after the results.", "structure": {"cell": {"a": 4.533, "b": 14.74, "c": 8.73}, "sites": [["La", "2a", 0, 0, 0], ["La", "2b", 0.5, 0, 0.2628], ["La", "4d", 0, 0.1059, 0.5809], ["La", "4e", 0.5, 0.2012, 0.9235], ["Sn", "4d", 0, 0.1822, 0.2148], ["Ge", "2b", 0.5, 0, 0.7585]], "relaxed_in": "r²SCAN", "starting_structure": "a calculated one from the Alexandria database"}, "values": {"plasma_frequency_eV": 1.96, "rms_fermi_velocity_1e5_m_per_s": 2.6, "resistivity_times_mean_free_path_1e-16_ohm_m2": 35.7, "lowest_plasma_frequency_eV": 1.93, "highest_plasma_frequency_eV": 1.99, "resistivity_times_mean_free_path_along_best_axis_1e-16_ohm_m2": 33.6, "resistivity_times_mean_free_path_along_worst_axis_1e-16_ohm_m2": 37.7, "spin_polarisation_of_current_percent": 0}, "ground_state": {"method": "r²SCAN", "program": "dft", "energy_above_hull_meV_per_atom": 44, "magnetic_order": "ferromagnetic", "kind_of_order_is_decided_in_this_method": false}, "notes_on_the_results": {"notes": ["The plasma frequency is 1.99 eV along b, 1.96 along c and 1.93 along a, with a root mean square of 1.96.", "The resistivity times λ is 33.6 × 10⁻¹⁶ Ω m² along a, 36.0 along b and 37.7 along c, with a harmonic mean of 35.7.", "The mean plasma frequency is 1.38 eV for the majority spin and 1.38 eV for the minority spin, which add in squares. In these sums the two spins have 0.42 and 0.28 states per eV and atom, with root-mean-square velocities of 2.38 and 2.90 × 10⁵ m/s. With one relaxation time, the current's spin polarisation is 0%.", "The remaining notes are on the crystal's structure and ground state.", "Started from a learned potential's guess instead, DFT relaxes the crystal into another form, with space group P-62m and 33.58 Å³ per atom, which is 44 meV per atom lower.", "The crystal lies 44 meV per atom above another structure of this formula, one from Alexandria in space group P-62m.", "DFT often gives a metal weak moments that the real one lacks, so this one's may not be real."]}, "run_times": {"this_property": ["r²SCAN single point with band energies, 7 runs (9 atoms, 324 k-points, spin-polarised): from 85 s (bands at 54 k-points) to 3.6 min (bands at 840 k-points) on 16 vCPUs (AMD EPYC), summing to 16 min.", "BoltzTraP2, band interpolation and Boltzmann transport, 4 runs (9 atoms, 13 bands): from 5 s (54 irreducible k-points) to 11 s (840 irreducible k-points) on 4 vCPUs (AMD EPYC), summing to 29 s.", "Together these used 4.3 vCPU-hours."]}}